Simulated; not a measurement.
{"material": "amorphous SiO₂/largely crystalline HfO₂ with an oxide layer of Hg, at 10.9×10¹⁴ cations/cm²", "family": "thinner and thicker dipole layers between amorphous silica and largely crystalline hafnia", "design": {"dopant": "Hg", "codopant": null, "share": 50, "cations": 12}, "added_cations_1e14_per_cm2": {"Hg": 10.88}, "method": "Learned potentials made this structure. NEP89 quenched the two films, and PET-MAD relaxed them, and then, with every mass set to 25 u, melted the middle of the stack at 5000 K, held it at 3200 K for 4.5 ps, cooled it to 1400 K in 9 ps and then to 100 K, and relaxed it. r²SCAN at 500 eV (PAW, Γ point, dipole correction) then relaxed it for up to 12 steps, towards 0.12 eV/Å. Atoms tagged 0 stayed where the potentials put them, and those tagged 2 moved as one body. The undoped stacks' and crystalline oxides' values were calculated beforehand in the DFT code, with the same PAW files. A threshold shift is the vacuum step of a blank, which is the same stack with a layer of HfO₂, less this stack's. The blank's layer has as many cations as this one. What HSE06 adds to the blank is taken from a blank with eight. No cell was tested for whether bonds still join the silica to the hafnia.", "check_against_measurements": "At this dose the method failed its check. With La, Al and Y, mean shifts from the blank were 0.37 V off, where predicting no shift gives 0.29, though the three came out in the measured order. From the stack with no layer, which wasn't the check's zero, they were 0.20 V off. The measured values were interpolated or scaled from other doses, and the other elements and quantities are unchecked at this one. No measured shift was compared for Hg.", "limits": "There is no silicon channel, gate metal or fixed charge, and the layer was put at the interface by hand. The potentials have no explicit long-range electrostatics. PET-MAD's energies favour large dipoles more than r²SCAN's do, so it probably exaggerates differences between layers. The slab's free faces can set its gap. The melt's height is fixed by an assumed volume for each oxide, which the added thickness mostly repeats.", "note": "This is one small glass. Its step scatters from glass to glass by 0.6 to 1.2 V, depending on the layer, so only the mean of many is a prediction. A state's shares are as the DFT code divides it among the atoms, and another division would give other shares.", "zero_of_the_shifts": "The blank only adds HfO₂ to HfO₂, which should shift nothing, yet its vacuum step lies 0.41 ± 0.05 V from that of the stack with no layer, for an unknown cause. So the zero of these shifts is unsure by about that much, and those from the blank were mostly more negative than the measured ones.", "r2SCAN": {"vacuum_step_hafnia_less_silica_eV": -1.65, "slab_gap_eV": 1.743, "highest_filled_state_shares": {"Si": 0.01, "O": 0.82, "Hf": 0.02, "Hg": 0.15}, "lowest_empty_state_shares": {"Si": 0.02, "O": 0.52, "Hf": 0.03, "Hg": 0.44}, "threshold_shift_V": 0.196, "largest_force_left_eV_per_angstrom": 1.245, "dopants": {"Hg": {"effective_coordination_number": 2.48, "oxygen_bond_angstrom": 2.094, "share_of_its_oxygens_on_Si": 0.48, "share_of_its_oxygens_on_Hf": 0.48}}, "Si_O_Si_bridges": 43, "oxygens_on_one_Si": 10, "O_O_bonds": 0}, "structure_from_the_learned_potentials": {"cell_angstrom": [10.5, 10.5, 30.0], "elements": "Si O O O O Si O Si O O O O O O O O Si O O O O Si Si O Si Si Si Si O O O O O O O O O Si O O O Si Si O O O Si O Si Si Si Si O O Si O O O O O O O Si Si O O Si Si O Si O O O O O O O Hf O O O O O O Hf Hf Hf Hf Hf Hf Hf O O Hf Hf Hf Hf Hf Hf Hf Hf Hf Hf O O O O O Hf O O O Hf O O Hf O O O O O O O O O O O O O Hf O O Hf O O O O O Hf O O O O O O O O Hg Hg Hg Hg O Hg O O O O O Hg O Hg Hg O Hg O Hg Hg Hg", "tags": "000001100110010111111111100010001000000110111110011101001001010011111110221112121112121112222121111112212212211121221112221222122211222211122112111111111111111111111111", "positions_angstrom": [[9.438, 1.567, 7.192], [3.667, 6.087, 7.352], [10.252, 8.343, 5.572], [7.912, 2.169, 7.345], [0.241, 3.894, 8.473], [4.292, 7.525, 12.464], [7.962, 0.683, 13.152], [0.986, 3.529, 7.1], [6.335, 0.138, 7.107], [7.93, 3.358, 12.791], [2.909, 0.822, 12.125], [3.45, 8.221, 8.875], [4.907, 9.695, 5.215], [0.947, 1.678, 10.769], [9.073, 8.654, 8.071], [6.788, 5.266, 11.293], [6.537, 4.042, 12.346], [1.06, 6.384, 12.405], [1.519, 5.72, 9.813], [5.32, 0.46, 11.195], [5.793, 7.536, 11.845], [6.407, 6.688, 10.608], [2.155, 5.756, 11.33], [4.06, 6.933, 13.942], [0.0, 5.181, 9.474], [6.342, 1.71, 7.462], [2.511, 9.424, 8.285], [1.383, 8.343, 5.775], [3.906, 9.091, 12.521], [2.467, 2.821, 7.222], [5.47, 8.047, 7.155], [5.261, 2.635, 6.646], [9.835, 5.098, 10.999], [9.355, 0.16, 6.412], [1.267, 4.969, 6.426], [10.402, 2.577, 6.336], [9.43, 6.233, 8.812], [3.481, 10.419, 5.627], [10.253, 1.352, 8.586], [2.14, 10.292, 9.585], [5.425, 6.5, 9.313], [2.72, 5.62, 6.105], [8.81, 2.026, 12.606], [8.966, 2.022, 10.988], [6.03, 1.908, 9.048], [10.185, 7.705, 10.606], [2.41, 1.081, 10.573], [7.583, 8.795, 5.826], [6.082, 9.27, 6.291], [5.173, 1.892, 10.405], [4.367, 0.125, 12.484], [9.102, 7.702, 9.376], [2.229, 6.995, 5.341], [9.556, 10.102, 10.484], [9.071, 9.065, 6.483], [2.196, 9.582, 5.056], [5.901, 4.407, 13.815], [1.453, 8.596, 7.381], [3.56, 4.339, 5.439], [7.631, 7.618, 10.073], [3.37, 10.364, 7.267], [3.416, 6.751, 11.345], [4.518, 7.212, 8.164], [3.714, 2.834, 6.126], [2.58, 4.264, 11.754], [10.186, 2.044, 13.481], [6.392, 4.311, 15.418], [10.051, 6.557, 11.803], [0.057, 7.448, 19.87], [10.028, 1.088, 10.184], [3.6, 1.998, 9.954], [3.457, 1.497, 5.196], [0.264, 9.858, 22.917], [3.768, 2.084, 23.125], [2.044, 3.208, 21.325], [9.532, 7.091, 16.052], [4.125, 7.752, 18.454], [7.267, 0.611, 24.506], [8.29, 5.876, 20.677], [7.262, 9.857, 22.919], [4.066, 4.158, 18.47], [5.553, 8.104, 21.329], [4.024, 9.703, 19.855], [5.514, 7.018, 24.937], [7.322, 4.077, 20.579], [3.766, 0.61, 24.504], [0.294, 9.441, 20.626], [7.308, 7.605, 20.427], [0.334, 5.789, 20.817], [2.015, 8.449, 23.401], [9.015, 3.202, 23.421], [9.013, 4.576, 24.89], [2.016, 1.761, 24.941], [5.461, 9.299, 18.205], [5.515, 8.448, 23.401], [3.704, 0.691, 21.075], [5.525, 2.582, 18.266], [7.413, 0.491, 20.945], [5.086, 5.897, 17.931], [3.721, 4.226, 20.509], [3.715, 7.614, 20.453], [7.264, 5.868, 24.516], [3.764, 5.868, 24.515], [5.594, 0.792, 21.621], [9.014, 7.017, 24.936], [5.513, 9.822, 24.868], [6.008, 9.033, 16.317], [2.013, 4.576, 24.89], [5.516, 3.2, 23.422], [0.163, 4.283, 19.687], [2.033, 2.717, 15.36], [2.368, 5.908, 20.659], [0.264, 5.867, 24.514], [9.496, 0.649, 20.617], [3.763, 4.608, 22.936], [0.266, 0.611, 24.504], [4.526, 0.678, 17.565], [0.776, 9.639, 18.627], [2.036, 8.508, 21.343], [0.264, 4.609, 22.935], [5.514, 4.576, 24.89], [7.265, 4.61, 22.935], [6.992, 9.682, 19.535], [0.265, 2.086, 23.126], [9.018, 9.821, 24.869], [2.014, 7.017, 24.935], [7.169, 1.216, 17.18], [3.765, 7.332, 23.12], [0.264, 7.331, 23.118], [9.015, 8.447, 23.402], [4.874, 5.93, 20.146], [8.987, 3.125, 21.329], [2.017, 3.2, 23.421], [9.016, 1.76, 24.943], [7.264, 7.331, 23.118], [7.267, 2.086, 23.127], [5.516, 3.647, 21.362], [0.44, 1.919, 18.461], [0.311, 2.331, 20.455], [5.518, 1.76, 24.944], [2.016, 9.823, 24.87], [1.608, 0.655, 20.786], [6.636, 7.381, 18.569], [3.76, 9.856, 22.916], [6.608, 4.328, 18.69], [6.211, 5.719, 16.197], [8.964, 7.13, 12.843], [2.391, 0.446, 18.003], [1.699, 5.13, 16.608], [0.767, 0.625, 14.473], [9.746, 4.523, 16.074], [5.595, 3.024, 11.484], [7.657, 7.875, 16.075], [7.044, 2.067, 19.704], [1.836, 9.866, 15.695], [3.478, 6.097, 16.66], [7.9, 3.718, 15.523], [5.454, 3.203, 16.23], [8.705, 9.181, 12.297], [8.845, 8.692, 21.297], [9.072, 1.58, 17.807], [7.258, 0.924, 15.133], [5.028, 0.612, 13.865], [2.242, 3.58, 13.563], [4.063, 2.155, 19.778], [0.004, 8.258, 17.365], [3.876, 1.635, 15.332], [2.984, 8.247, 15.074]]}, "structure_after_r2SCAN": {"cell_angstrom": [10.5, 10.5, 30.0], "elements": "Si O O O O Si O Si O O O O O O O O Si O O O O Si Si O Si Si Si Si O O O O O O O O O Si O O O Si Si O O O Si O Si Si Si Si O O Si O O O O O O O Si Si O O Si Si O Si O O O O O O O Hf O O O O O O Hf Hf Hf Hf Hf Hf Hf O O Hf Hf Hf Hf Hf Hf Hf Hf Hf Hf O O O O O Hf O O O Hf O O Hf O O O O O O O O O O O O O Hf O O Hf O O O O O Hf O O O O O O O O Hg Hg Hg Hg O Hg O O O O O Hg O Hg Hg O Hg O Hg Hg Hg", "tags": "000001100110010111111111100010001000000110111110011101001001010011111110221112121112121112222121111112212212211121221112221222122211222211122112111111111111111111111111", "positions_angstrom": [[9.438, 1.567, 7.192], [3.667, 6.087, 7.352], [10.252, 8.343, 5.572], [7.912, 2.169, 7.345], [0.241, 3.894, 8.473], [4.271, 7.513, 12.316], [7.743, 0.617, 12.902], [0.986, 3.529, 7.1], [6.335, 0.138, 7.107], [7.659, 3.259, 12.782], [2.733, 0.809, 11.982], [3.45, 8.221, 8.875], [4.907, 9.695, 5.215], [0.883, 1.879, 10.695], [9.073, 8.654, 8.071], [6.858, 5.267, 11.165], [6.409, 4.102, 12.196], [1.174, 6.456, 12.289], [1.519, 5.831, 9.675], [5.204, 0.531, 11.102], [5.822, 7.514, 11.842], [6.431, 6.71, 10.566], [2.178, 5.746, 11.168], [3.93, 7.049, 13.801], [0.022, 5.196, 9.428], [6.342, 1.71, 7.462], [2.511, 9.424, 8.285], [1.383, 8.343, 5.775], [3.802, 9.042, 12.146], [2.467, 2.821, 7.222], [5.47, 8.047, 7.155], [5.261, 2.635, 6.646], [9.928, 5.13, 10.991], [9.355, 0.16, 6.412], [1.267, 4.969, 6.426], [10.402, 2.577, 6.336], [9.43, 6.233, 8.812], [3.481, 10.419, 5.627], [10.253, 1.352, 8.586], [2.036, 10.332, 9.525], [5.456, 6.515, 9.286], [2.72, 5.62, 6.105], [8.554, 1.99, 12.4], [8.798, 2.15, 10.803], [6.003, 1.934, 9.029], [10.191, 7.771, 10.562], [2.286, 1.16, 10.438], [7.583, 8.795, 5.826], [6.082, 9.27, 6.291], [5.057, 1.956, 10.309], [4.17, 0.083, 12.267], [9.1, 7.697, 9.35], [2.229, 6.995, 5.341], [9.658, 10.25, 10.724], [9.071, 9.065, 6.483], [2.196, 9.582, 5.056], [5.732, 4.627, 13.577], [1.453, 8.596, 7.381], [3.56, 4.339, 5.439], [7.648, 7.667, 10.08], [3.37, 10.364, 7.267], [3.551, 6.556, 11.233], [4.518, 7.212, 8.164], [3.714, 2.834, 6.126], [2.385, 4.184, 11.484], [9.948, 2.007, 13.253], [6.006, 4.604, 15.21], [10.139, 6.609, 11.743], [-0.581, 7.894, 19.439], [9.977, 1.197, 10.18], [3.5, 2.046, 9.838], [3.457, 1.497, 5.196], [-0.403, 10.342, 22.34], [3.102, 2.568, 22.548], [1.23, 3.805, 20.699], [8.98, 7.095, 15.898], [3.533, 8.193, 17.832], [6.6, 1.096, 23.929], [7.654, 6.319, 20.095], [6.596, 10.342, 22.342], [3.446, 4.529, 17.962], [4.877, 8.542, 20.758], [3.411, 10.113, 19.256], [4.848, 7.503, 24.36], [6.67, 4.519, 20.081], [3.1, 1.094, 23.928], [-0.373, 9.912, 20.118], [6.657, 8.053, 19.927], [-0.321, 6.193, 20.259], [1.348, 8.933, 22.825], [8.349, 3.686, 22.844], [8.347, 5.06, 24.314], [1.35, 2.246, 24.364], [4.931, 9.716, 17.602], [4.849, 8.933, 22.824], [3.054, 1.034, 20.522], [4.87, 2.936, 17.877], [6.757, 0.875, 20.427], [4.437, 6.305, 17.478], [3.034, 4.666, 20.009], [3.052, 8.078, 19.862], [6.598, 6.352, 23.939], [3.098, 6.353, 23.939], [4.934, 1.236, 21.04], [8.348, 7.502, 24.36], [4.847, 10.307, 24.292], [5.516, 9.233, 15.77], [1.346, 5.06, 24.313], [4.85, 3.685, 22.845], [-0.514, 4.906, 18.782], [1.515, 2.784, 15.134], [1.683, 6.389, 20.104], [-0.402, 6.352, 23.938], [8.837, 1.14, 20.113], [3.097, 5.093, 22.36], [-0.4, 1.096, 23.928], [3.86, 1.043, 17.044], [0.03, 10.118, 18.07], [1.414, 9.05, 20.755], [-0.402, 5.094, 22.358], [4.848, 5.061, 24.313], [6.599, 5.095, 22.358], [6.36, 10.075, 19.011], [-0.401, 2.571, 22.549], [8.352, 10.305, 24.293], [1.347, 7.502, 24.358], [6.445, 1.245, 16.776], [3.099, 7.816, 22.543], [-0.402, 7.816, 22.541], [8.349, 8.932, 22.825], [4.161, 6.366, 19.604], [8.454, 3.71, 20.717], [1.351, 3.685, 22.845], [8.35, 2.245, 24.366], [6.598, 7.816, 22.542], [6.601, 2.57, 22.55], [4.841, 4.089, 20.794], [-0.358, 2.413, 17.87], [-0.363, 2.742, 19.831], [4.852, 2.245, 24.367], [1.35, 10.308, 24.293], [0.936, 1.157, 20.181], [6.011, 7.762, 18.085], [3.094, 10.341, 22.34], [5.935, 4.756, 18.222], [5.577, 6.046, 15.818], [9.07, 7.122, 12.827], [1.805, 0.59, 17.478], [1.822, 4.661, 15.875], [0.331, 0.475, 14.186], [8.826, 5.01, 17.048], [5.415, 3.131, 11.36], [7.125, 7.969, 15.691], [6.44, 2.508, 19.214], [1.248, 9.649, 15.349], [2.563, 6.419, 16.413], [7.533, 4.187, 15.625], [4.956, 3.48, 15.84], [8.674, 9.129, 12.348], [8.172, 9.2, 20.731], [8.324, 1.808, 17.314], [6.817, 0.841, 14.776], [4.692, 0.558, 13.716], [1.613, 3.47, 13.143], [3.349, 2.567, 19.283], [-0.615, 8.587, 16.919], [3.493, 1.848, 14.826], [2.582, 8.227, 14.725]]}, "run_times": ["melt and quench of 2 cells with the learned potential PET-MAD, 64 runs (168 atoms): 2,185 to 7,542 s each on 4 vCPUs (AMD EPYC, Intel Xeon).", "r²SCAN relaxation, 117 runs (168 atoms): 182 to 1,627 s each on 16 vCPUs (AMD EPYC, Intel Xeon).", "HSE06 single point, 3 runs (168 atoms): 560 to 1,955 s each on 16 vCPUs (AMD EPYC, Intel Xeon)."]}